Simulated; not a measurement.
{"formula": "Ge8Se7S", "space_group": "P-1", "property": "point defect", "of": {"defect": "Se vacancy", "site": ["Se", "2i", 0.3936, 0.4076, 0.6505]}, "method": {"name": "HSE06 supercell at one k-point, with the atoms relaxed from where r²SCAN+rVV10 left them after a search in PBEsol, and corrected for its size, with r²SCAN+rVV10's changes of energy in a larger supercell of 192 atoms", "program": "VASP 6.6.1, with our DFT code for the band gap and the permittivities, and pydefect 0.10.1 for the correction", "known_error": "Seven anion vacancies' levels were 0.5 eV from measured ones on average; those tests had no larger supercell and no relaxation in the hybrid."}, "notes": ["An element's sites are numbered in the order in which the structure lists them."], "caution": "Some of these results are doubtful; see the notes after them.", "structure": {"cell": {"a": 8.805, "b": 8.805, "c": 11.539, "alpha": 73.81, "beta": 73.65, "gamma": 62.17}, "sites": [["Ge", "2i", 0.088, 0.2162, 0.1227], ["Ge", "2i", 0.0898, 0.4721, 0.6256], ["Ge", "2i", 0.1533, 0.0244, 0.8768], ["Ge", "2i", 0.1587, 0.7781, 0.3762], ["Ge", "2i", 0.3332, 0.7267, 0.6297], ["Ge", "2i", 0.3495, 0.4641, 0.1214], ["Ge", "2i", 0.4004, 0.2845, 0.8785], ["Ge", "2i", 0.409, 0.0274, 0.3754], ["Se", "2i", 0.0305, 0.5211, 0.1459], ["Se", "2i", 0.1023, 0.0964, 0.3512], ["Se", "2i", 0.1471, 0.1537, 0.6481], ["Se", "2i", 0.2808, 0.7701, 0.1469], ["Se", "2i", 0.358, 0.3437, 0.3496], ["Se", "2i", 0.3936, 0.4076, 0.6505], ["Se", "2i", 0.4698, 0.9778, 0.8529], ["S", "2i", 0.2156, 0.7361, 0.8467]], "relaxed_in": "r²SCAN+rVV10", "starting_structure": "an ordered model of a disordered alloy, made by putting other elements into a structure from the Materials Project or the Crystallography Open Database and relaxing it with the learned potential PET-OMat"}, "values": {"host_band_gap_eV": 1.43, "stable_charges": [2, 0], "further_charges_may_be_stable": true, "transition_levels": [{"charges": "+2/0", "above_valence_band_eV": 0.56, "below_conduction_band_eV": 0.87}]}, "ground_state": {"method": "r²SCAN+rVV10", "program": "our DFT code", "energy_above_hull_meV_per_atom": 30, "magnetic_order": "none"}, "notes_on_the_results": {"notes": ["Charges from +2 to 0 were calculated, in a supercell of 96 atoms whose images lie 12.4 Å apart. There, at one mean-value k-point, away from Γ, VASP relaxed 28 defect structures with PBEsol, and then, with r²SCAN+rVV10, the best at each charge that the defect held. A relaxation stops, often at its first step in the second functional, once it is predicted to gain under 4 meV more in the first or 8 meV in the second, and that gain is counted. One that runs out of steps may have up to 50 meV left. The size correction (after Kumagai and Oba) uses a static permittivity of 17 to 22 by axis. Each of three sites of Se had its own search through the charges. The numbers here are for the site Se6, on which the defect costs least in r²SCAN+rVV10, to within 0.1 eV, in mid-gap. Of the seven sites that Se has, only three were calculated.", "VASP then relaxed the perfect cell and three of the defect's structures in HSE06, on the same lattice but without dispersion forces. The perfect cell's atoms moved by up to 0.02 Å, which gained 0.04 eV, and the defect's structures were given the same moves beforehand. The valence-band top is the perfect cell's highest level, moved by r²SCAN's step from its k-point to the true top. The gap of 1.43 eV is HSE06's by our DFT code on r²SCAN's structure, plus the 0.02 eV by which relaxing widened it at the cell's k-point.", "With r²SCAN+rVV10, VASP also relaxed the states that are stable or nearly so in a larger supercell, of 192 atoms whose images lie 16.4 Å apart, and corrected them likewise. That changed their energies by −0.07 eV at +2, −0.03 eV at +1 and 0.00 eV at 0. HSE06 wasn't run in that cell, and its energies at those charges are given the same changes.", "As the Fermi level rises through the gap, the defect's charge seems to go from +2 to 0. (+2/0) lies 0.56 eV above the valence-band top and 0.87 eV below the conduction-band bottom. It takes more than one electron at once (negative U), and there the charge +1 lies 0.15 eV higher.", "Counting from the valence-band top, the study from r²SCAN+rVV10's energies, in HSE06's gap of 1.41 eV on r²SCAN's structure, has (+2/0) at 0.40 eV.", "At a charge of +2, its 3 nearest Ge (at first 2.55 Å away) move by 0.5 to 0.8 Å outwards. At a charge of 0, its 3 nearest Ge (at first 2.55 Å away) move by 0.3 to 0.5 Å inwards.", "The defect's own relaxation in HSE06 gained 0.02 eV at +2, 0.02 eV at +1 and 0.01 eV at 0.", "The following capture's numbers are only for information, and aren't settled, since one of its two states isn't counted as stable. At a charge of +2 the defect can capture an electron from the conduction-band bottom, which frees 0.72 eV. The atoms then move, by 9.4 amu^½ Å in mass-weighted distance, and give 0.39 eV to phonons, so the emission peaks at 0.33 eV. Of that relaxation, 0.02 eV is the correction for the cell's size, mostly for the ions' polarisation beyond it. The motion and its forces are only those within the cell. By the forces that set off that motion, the phonons' mean energy is 10 meV, and so the Huang–Rhys factor is 40. That makes the band 0.15 eV wide at half its height in the cold, and 0.34 eV at 300 K. The two states' parabolas cross 0.07 eV up, which is the classical barrier to capture without light. Any error in HSE06's gap passes into these energies. This capture is at the level (+2/+1), 0.71 eV above the valence-band top and 0.72 eV below the conduction-band bottom. That isn't among the levels above, since the state at a charge of +1 misses being stable by 0.15 eV where it comes nearest. In that state, with one unpaired electron and 66% of the atoms' spin on two Ge, its 3 nearest Ge (at first 2.55 Å away) move by up to 0.8 Å outwards and 0.2 Å inwards.", "No run was made at a negative charge, since the search stops where PBEsol shows no level of the defect's own for more electrons, so such a state isn't ruled out.", "The levels on the other sites are only for information, and are from r²SCAN+rVV10's energies in the first supercell, counted from HSE06's valence-band top. On Se1 it costs 0.05 eV more in mid-gap, and has (+2/0) at 0.37 eV; (0/−1) at 0.79 eV; (−1/−2) at 0.95 eV. On Se2 it costs 0.01 eV more in mid-gap, and has (+2/0) at 0.36 eV. Another site is within 0.1 eV of the cheapest somewhere in the gap, and its acceptor and deepest levels may differ from the reported site's by over 0.25 eV, so the real crystal may have both sites' levels.", "The study in r²SCAN has these doubts, which the hybrid hasn't tested. With the Fermi level at the conduction-band bottom, S on Se's site and a distant vacancy of S together cost 1.0 eV less, so there this vacancy may turn into such a pair. A separate search, for the crystal's doping limits, found this defect lower in the first supercell, with a formation energy at the valence-band top of 2.70 eV at a charge of −1 and 3.68 eV at −2, though perhaps on another site. So a stable charge or a level may be missing or wrong here.", "The remaining notes are on the crystal's structure and ground state.", "At its size, the gap in r²SCAN+rVV10 is typically 20 to 40% too narrow, by our tests, and can be under half the real one."]}, "run_times": {"this_property": ["Our DFT code, r²SCAN single point, 2 runs (32 atoms): 56 s (18 k-points) and 95 s (60 k-points) on 4 vCPUs (Intel Xeon).", "Our DFT code, r²SCAN single point with band energies (32 atoms, 18 k-points, bands at 68 k-points): 4 s on one H100 GPU.", "Our DFT code, r²SCAN single point with band energies, 2 runs (32 atoms): 54 s (32 k-points, bands at 4 k-points) and 77 s (18 k-points, bands at 52 k-points) on 4 vCPUs (Intel Xeon 6975P-C).", "Our DFT code, HSE06 single point with band energies (32 atoms, 12 k-points, bands at 9 k-points): 14 min on 32 vCPUs (Intel Xeon).", "Our DFT code, r²SCAN DFPT Γ-point phonons, permittivity and Born charges with their ground state (32 atoms, 48 k-points, 100-point k-mesh for the density and further k-points of its own for the field's response): 9.6 min on 32 vCPUs (AMD EPYC).", "pydefect, finite-size charge corrections, 32 runs: 2 to 4 s each on 4 vCPUs, summing to 68 s.", "Its runs, timed or not, include those on the perfect crystal, and the semilocal search for the defect's structures."]}}